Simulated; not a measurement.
{"formula": "Ga(IO3)3", "space_group": "P6_3", "property": "Seebeck coefficient against doping and temperature", "of": {"carriers": "electrons"}, "method": {"name": "Boltzmann equation at a constant relaxation time, on HSE06's bands with spin–orbit coupling, as our own script fitted them to its levels and r²SCAN's", "program": "The DFT code and BoltzTraP2 26.3.1", "known_error": "In our only tests with gaps over 1 eV in r²SCAN, on three oxides and TiCoSb, whose gaps reach 2.2 eV, it fell short of all 14 measured coefficients, typically by a third."}, "notes": ["BoltzTraP2 interpolated the bands from 53 k-points that symmetry leaves distinct, and misses further points near the edges by about 3 meV.", "Each mass is that of one parabolic band with as many electrons and the same conductivity or Seebeck coefficient.", "The values without an axis are for grains of all orientations side by side.", "While one sign of carrier conducts, the coefficient depends on how the relaxation time changes with energy, and not on its length. The second set of values has scattering in proportion to the density of states, which in doped crystals missed measurements by more, nearly always falling short, and sometimes had the wrong sign.", "The highest power factor is sought among the dopings of 10¹⁷ to 10²¹ per cm³ that give the coefficient the carriers' own sign, and leave the Fermi level within 0.5 eV of the gap.", "Doping only moves the Fermi level in the static crystal's bands, which is crude at 10²¹ per cm³. Phonon drag and polarons are left out, and whether the crystal can be so doped or so heated isn't calculated.", "The remaining notes are on the crystal's structure and ground state.", "The gap in r²SCAN is typically 20 to 30% too narrow, by our tests."], "structure": {"cell": {"a": 9.128, "c": 5.308}, "sites": [["Ga", "2b", "1/3", "2/3", 0], ["I", "6c", 0.0226, 0.3364, 0.642], ["O", "6c", 0.0482, 0.2207, 0.8928], ["O", "6c", 0.127, 0.5498, 0.7894], ["O", "6c", 0.1915, 0.7128, 0.2283]], "relaxed_in": "r²SCAN", "starting_structure": "a measured one from the Crystallography Open Database"}, "values": {"net_doping_per_cm3": [1e+18, 1e+19, 1e+20, 1e+21], "seebeck_coefficient_microvolt_per_K": {"300 K": [-580, -385, -208, -42], "600 K": [-676, -478, -282, -96], "900 K": [-724, -526, -329, -138]}, "seebeck_coefficient_with_scattering_by_density_of_states_microvolt_per_K": {"300 K": [-461, -266, -88, 1], "600 K": [-584, -386, -192, -30], "900 K": [-650, -451, -255, -74]}, "seebeck_coefficient_by_axis_microvolt_per_K": {"a": {"300 K": [-551, -356, -184, -49], "600 K": [-669, -471, -277, -104], "900 K": [-725, -527, -330, -145]}, "c": {"300 K": [-615, -419, -233, -37], "600 K": [-683, -485, -287, -89], "900 K": [-724, -526, -327, -133]}}, "conductivity_over_relaxation_time_1e18_per_ohm_m_s": {"300 K": [0.022, 0.21, 1.9, 11], "600 K": [0.012, 0.12, 1.1, 7.6], "900 K": [0.0077, 0.077, 0.74, 5.7]}, "conductivity_over_relaxation_time_by_axis_1e18_per_ohm_m_s": {"a": {"300 K": [0.018, 0.17, 1.4, 6.7], "600 K": [0.0085, 0.084, 0.79, 5.1], "900 K": [0.0054, 0.054, 0.52, 4.0]}, "c": {"300 K": [0.029, 0.29, 2.9, 19], "600 K": [0.019, 0.19, 1.8, 12], "900 K": [0.012, 0.12, 1.2, 9.1]}}, "fermi_level_above_the_conduction_band_bottom_eV": {"300 K": [-0.1, -0.04, 0.03, 0.13], "600 K": [-0.29, -0.17, -0.04, 0.1], "900 K": [-0.5, -0.32, -0.14, 0.06]}, "conductivity_mass_in_electron_masses": {"300 K": [1.3, 1.3, 1.5, 2.6], "600 K": [2.4, 2.4, 2.5, 3.7], "900 K": [3.7, 3.7, 3.8, 5.0]}, "seebeck_mass_in_electron_masses": {"300 K": [2.0, 2.0, 2.2, 1.4], "600 K": [2.1, 2.1, 2.0, 1.7], "900 K": [2.0, 2.0, 2.0, 1.8]}, "highest_power_factor_over_relaxation_time_1e10_W_per_m_K2_s": {"300 K": 9.2, "600 K": 11, "900 K": 12}, "doping_at_that_power_factor_per_cm3": {"300 K": 2e+20, "600 K": 3e+20, "900 K": 5e+20}, "seebeck_coefficient_at_that_power_factor_microvolt_per_K": {"300 K": -164, "600 K": -190, "900 K": -194}, "gap_of_these_bands_eV": 4.84}, "ground_state": {"method": "r²SCAN", "program": "dft", "energy_above_hull_meV_per_atom": 0, "magnetic_order": "none"}, "notes_on_the_results": {"notes": ["The bands are r²SCAN's, corrected by a fit to HSE06's own levels at 36 k-points. Near the edges the fit misses a point that is left out of it by about 6 meV, on average.", "The bands have a gap of 4.84 eV, against a gap of 3.90 eV in r²SCAN with spin–orbit coupling.", "Within 0.3 eV of their bottom, the conduction bands have minima at Γ (one valley), at a point near k = (0.27, 0, 0.33) (2 valleys, in one spin–orbit branch, 0.07 eV higher), at a point near k = (0.5, 0, 0.28) (6 valleys, in one spin–orbit branch, 0.18 eV higher) and at a point near k = (0.02, 0.21, 0.03) (one valley, in one spin–orbit branch, 0.25 eV higher). Here k is in the reciprocal axes of the conventional cell. Valleys with a barrier of under 15 meV between them count as one. Where the coupling parts the spins, a valley that is named for a point may lie beside it."]}, "run_times": {"this_property": ["r²SCAN+SOC single point with band energies, 4 runs (26 atoms, 45 k-points): from 43 s (bands at 16 k-points) to 1.8 min (bands at 42 k-points) on 16 vCPUs (Intel Xeon), summing to 5.4 min.", "Gaussian-process model of a hybrid's correction to the bands, 3 runs: 1 to 3 s each on 4 vCPUs (AMD EPYC), summing to 6 s.", "HSE06+SOC single point with band energies, 5 runs (26 atoms, 16 k-points, bands at 6 k-points, light settings): 6.9 to 9.8 min each on 32 vCPUs (Intel Xeon), summing to 42 min.", "BoltzTraP2, band interpolation and Boltzmann transport (26 atoms, 50 bands, 53 irreducible k-points): 10 s on 4 vCPUs (AMD EPYC).", "BoltzTraP2, band interpolation and search for valleys (26 atoms, 50 bands, 53 irreducible k-points): 2 s on 4 vCPUs (AMD EPYC).", "Together these used 24 vCPU-hours."]}}